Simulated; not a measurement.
{"formula": "Ta2Pt3Se8", "space_group": "Pbam", "property": "point defect", "of": {"defect": "Se vacancy", "site": ["Se", "4h", 0.0667, 0.3747, 0.5]}, "method": {"name": "HSE06 supercell at one k-point, with the atoms held where r²SCAN left them after a search in PBEsol, and corrected for its size", "program": "VASP 6.6.1, with our DFT code for the band gap and the permittivities, and pydefect 0.10.1 for the correction", "known_error": "Seven anion vacancies' levels were 0.5 eV from measured ones on average."}, "values": {"host_band_gap_eV": 1.17, "stable_charges": [0], "transition_levels": []}, "structure": {"cell": {"a": 11.07, "b": 15.297, "c": 3.587}, "sites": [["Pt", "2a", 0, 0, 0], ["Pt", "4g", 0.1441, 0.2778, 0], ["Ta", "4h", 0.2006, 0.8749, 0.5], ["Se", "4g", 0.0308, 0.8418, 0], ["Se", "4g", 0.2216, 0.9996, 0], ["Se", "4h", 0.0667, 0.3747, 0.5], ["Se", "4h", 0.2347, 0.7085, 0.5]], "relaxed_in": "r²SCAN", "starting_structure": "a calculated one from the Materials Project"}, "ground_state": {"method": "r²SCAN", "program": "our DFT code", "energy_above_hull_meV_per_atom": 0, "magnetic_order": "none"}, "notes_on_the_results": {"notes": ["Charges from +2 to −2 were calculated, in a supercell of 78 atoms whose images lie 10.8 Å apart. There, at one mean-value k-point, away from Γ, VASP relaxed eleven defect structures with PBEsol, and then, with r²SCAN, the best at each charge that the defect held. A relaxation stops, often at its first step in the second functional, once it is predicted to gain under 4 meV more in the first or 8 meV in the second, and that gain is counted. One that runs out of steps may have up to 50 meV left. The size correction (after Kumagai and Oba) uses a static permittivity of 11.7 to 18.6 by axis. Of three sites it is on the one that is lowest at a charge of +2, by 0.18 and 0.89 eV in PBEsol. Its other charges were started only there, and on another site its levels may differ. Of the four sites that Se has, only three were calculated.", "VASP then ran HSE06 on two of the defect's structures and on the perfect cell, with the atoms held. Those are the states that were stable in r²SCAN or might become so, and the hybrid hasn't tested any other charge. The valence-band top is the perfect cell's highest level, moved by r²SCAN's step from its k-point to the true top, and the gap of 1.2 eV is HSE06's by our DFT code. These values leave out spin–orbit coupling, which narrows the ground state's gap by 0.05 eV.", "The defect is neutral at every Fermi level, with no level found in the gap. No positive state was found to be stable in the gap. No negative state was found to be stable in the gap (though the crossing (0/−1) lies only 0.34 eV inside the conduction band).", "Counting from the valence-band top, the study from r²SCAN's energies, in the same gap, has no level in the gap.", "At a charge of 0, its 2 nearest Pt (at first 2.48 Å away) move about 0.05 Å inwards, and its nearest Ta (at first 2.58 Å away) moves about 0.1 Å outwards.", "The remaining notes are on the crystal's structure and ground state.", "At its size, the gap in r²SCAN is typically 20 to 40% too narrow, by our tests, and can be under half the real one."]}, "run_times": {"this_property": ["Our DFT code, r²SCAN single point (26 atoms, 20 k-points): 24 s on 4 vCPUs (AMD EPYC).", "Our DFT code, HSE06 single point with band energies (26 atoms, 24 k-points, bands at 2 k-points): 5.2 min on 32 vCPUs (AMD EPYC).", "Our DFT code, HSE06 single point (26 atoms, 24 k-points): 4.2 min on 32 vCPUs (AMD EPYC).", "Our DFT code, r²SCAN single point with band energies (26 atoms, 32 k-points, bands at 4 k-points): 42 s on 4 vCPUs (AMD EPYC).", "Our DFT code, r²SCAN DFPT Γ-point phonons, permittivity and Born charges with their ground state (26 atoms, 40 k-points, further k-points of its own for the field's response): 15 s on one H100 GPU.", "pydefect, finite-size charge corrections, 12 runs: 2 to 4 s each on 4 vCPUs, summing to 30 s.", "Its runs, timed or not, include those on the perfect crystal, and the semilocal search for the defect's structures."]}}